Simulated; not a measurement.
{"formula": "Ca2Pd12Si7", "space_group": "P-3", "property": "electric field gradients and quadrupole couplings", "method": {"name": "r²SCAN", "program": "our DFT code", "known_error": "In our tests on 74 crystals, 83 quadrupole couplings of various elements lay typically 10% from the measured ones, and within 25% four times in five, though small ones can be far off."}, "notes": ["The gradients are for atoms at rest. Vzz is the tensor's principal value of largest size. A coupling is the size of eQVzz/h, for the isotope's tabulated quadrupole moment Q (Stone, IAEA, INDC(NDS)-0833, 2021). A site's number counts its element's sites in the structure's order."], "caution": "Some of these results are doubtful; see the notes after them.", "structure": {"cell": {"a": 10.009, "c": 3.782}, "sites": [["Ca", "2d", "1/3", "2/3", 0.2502], ["Pd", "6g", 0.0616, 0.4407, 0.7493], ["Pd", "6g", 0.1122, 0.2572, 0.2488], ["Si", "1a", 0, 0, 0], ["Si", "6g", 0.1147, 0.7092, 0.7492]], "relaxed_in": "r²SCAN", "starting_structure": "a calculated one from the Alexandria database"}, "values": {"sites": {"Ca": {"Vzz_1e21_V_per_m2": -0.59, "asymmetry": 0.0, "Vzz_axis": "along c", "isotope": "43Ca", "quadrupole_coupling_size_MHz": 0.585, "highest_NQR_line_MHz": 0.125}, "Pd1": {"Vzz_1e21_V_per_m2": 3.61, "asymmetry": 0.76, "isotope": "105Pd", "quadrupole_coupling_size_MHz": 57.5, "highest_NQR_line_MHz": 15.8}, "Pd2": {"Vzz_1e21_V_per_m2": -3.44, "asymmetry": 0.23, "isotope": "105Pd", "quadrupole_coupling_size_MHz": 55.0, "highest_NQR_line_MHz": 16.3}, "Si1": {"Vzz_1e21_V_per_m2": 6.02, "asymmetry": 0.0}, "Si2": {"Vzz_1e21_V_per_m2": 1.56, "asymmetry": 0.4}}}, "ground_state": {"method": "r²SCAN", "program": "our DFT code", "energy_above_hull_meV_per_atom": 0, "magnetic_order": "none"}, "notes_on_the_results": {"notes": ["The gradient at Pd1 and Pd2 is what is left of large parts that cancel. In our repeats of gradients over 0.3 × 10²¹ V/m² that passed our other checks, our DFT code's and VASP's sizes differed by over a quarter at 3 of 36 sites of Pd and 12 of 55 of Pt.", "At Pd1, Pd2, Si1 and Si2, a coarser mesh of k-points may change the gradient by up to a quarter, or by 0.04 × 10²¹ V/m² where it is small."]}, "run_times": {"this_property": ["Our DFT code, r²SCAN single point with electric field gradients, 2 runs (21 atoms): 16 s (325 k-points) and 25 s (648 k-points) on 16 vCPUs (AMD EPYC)."]}}